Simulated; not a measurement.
{"formula": "MnC20O4N2H12", "space_group": "C2/c", "property": "a calculation that gave no result", "of": {"calculation": "magnetocrystalline anisotropy", "settings": {"functional": "r2SCAN", "self-consistent": false}}, "method": {"name": "magnetocrystalline anisotropy, for the crystal as relaxed in r²SCAN+rVV10", "program": "dft"}, "notes": ["The remaining notes are on the crystal's structure and ground state.", "Without a U, the gap in r²SCAN+rVV10 of a compound with moments on an open d shell can be several times too narrow.", "r²SCAN+rVV10 can choose the wrong magnetic order, or give one to a crystal that really has none."], "caution": "The crystal's structure or ground state is in some doubt; see the notes after the results.", "structure": {"cell": {"a": 17.295, "b": 10.152, "c": 9.158, "beta": 96.09}, "sites": [["N", "8f", 0.057, 0.2344, 0.3645], ["H", "8f", 0.0571, 0.3132, 0.8402], ["H", "8f", 0.1335, 0.1393, 0.515], ["H", "8f", 0.1566, 0.4398, 1.0037], ["H", "8f", 0.1833, 0.1549, 0.7709], ["H", "8f", 0.2037, 0.3432, 0.6041], ["H", "8f", 0.1937, 0.2115, 0.2335], ["Mn", "4e", 0, 0.0491, 0.25], ["C", "8f", 0.0317, 0.3515, 0.3076], ["C", "8f", 0.0317, 0.4059, 0.8006], ["C", "8f", 0.0646, 0.4733, 0.3574], ["C", "8f", 0.1084, 0.0996, 1.0057], ["C", "8f", 0.1163, 0.2344, 0.4687], ["C", "8f", 0.129, 0.4691, 0.4646], ["C", "8f", 0.155, 0.3493, 0.5198], ["C", "8f", 0.182, 0.1765, 1.0025], ["C", "8f", 0.2131, 0.1978, 0.8698], ["C", "8f", 0.2195, 0.2288, 0.1323], ["O", "8f", 0.0652, 0.0876, 0.8869], ["O", "8f", 0.0959, 0.0519, 0.1283]], "relaxed_in": "r²SCAN+rVV10", "starting_structure": "a measured one from the Crystallography Open Database"}, "ground_state": {"method": "r²SCAN+rVV10", "program": "dft", "energy_above_hull_meV_per_atom": 189, "magnetic_order": "antiferromagnetic"}, "notes_on_the_results": {"notes": ["The anisotropy is not settled, since in r²SCAN the moments shrink to 1.03 μB or less, from 4.12 in the ground state.", "The remaining notes are on the crystal's structure and ground state.", "Its volume ends 6% smaller than in the measured structure from which it began."]}, "run_times": {"this_calculation": ["r²SCAN single point with force-theorem magnetic anisotropy, stopped by an error (78 atoms, 18 k-points, spin-polarised): 7.7 min on 16 vCPUs (AMD EPYC).", "r²SCAN single point, 2 runs (78 atoms, spin-polarised): 3.9 min (3×3×3 k-mesh) and 4.3 min (18 k-points) on 16 vCPUs (AMD EPYC).", "Together these used 4.2 vCPU-hours."]}}